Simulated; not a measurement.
{"formula": "Ca2MnO3", "space_group": "I4/mmm", "property": "refractive index and optical absorption", "method": {"name": "r²SCAN+U by independent particles, moved to HSE06's gap, without excitons, local fields, phonons or spin–orbit coupling", "program": "dft", "known_error": "We have no test on magnets, and in our tests on 54 other crystals with direct gaps over 1.2 eV, it missed the refractive index measured below the gap by 3% on average."}, "notes": ["In a magnet one shift for all transitions is crude, and those within an ion's own shell, which colour many such crystals, are missing.", "The onsets share the error of HSE06's gap. In our tests on eight chalcogenides of divalent manganese, HSE06 missed the measured gap by 0.3 eV on average, and was about 1 eV too narrow in the one oxide.", "The remaining notes are on the crystal's structure and ground state.", "In our tests on oxides of divalent Mn or Ni, the gap in r²SCAN with a U was mostly too narrow, by up to 1.8 eV.", "r²SCAN+U can choose the wrong magnetic order, or give one to a crystal that really has none."], "caution": "Some of these results are doubtful; see the notes after them.", "structure": {"cell": {"a": 3.329, "c": 13.907}, "sites": [["Ca", "4e", 0, 0, 0.3374], ["Mn", "2a", 0, 0, 0], ["O", "2b", 0, 0, 0.5], ["O", "4e", 0, 0, 0.1608]], "relaxed_in": "r²SCAN+U (U = 1.7 eV on Mn)", "starting_structure": "a calculated one from the Materials Project"}, "values": {"refractive_index_at_long_wavelengths": 1.91, "electronic_permittivity": 3.66, "refractive_index_at_589_nm": 1.95, "birefringence_at_long_wavelengths": 0.006, "birefringence_at_589_nm": 0.01, "abbe_number": 34, "onset_of_direct_absorption_at_1_per_μm_eV": 4.64, "onset_above_band_gap_eV": 0.72, "onset_of_direct_absorption_at_10_per_μm_eV": 5.14, "direct_absorption_at_589_nm_per_μm": 0, "efficiency_of_an_ideal_solar_cell_0.5_μm_thick_by_direct_absorption_percent": 0.0}, "ground_state": {"method": "r²SCAN+U", "program": "dft", "energy_above_hull_meV_per_atom": 27, "magnetic_order": "antiferromagnetic"}, "notes_on_the_results": {"notes": ["Every transition is moved up by 0.84 eV, which makes the least direct gap 4.45 eV, as in HSE06. The band gap in HSE06 is 3.92 eV, and without phonons nothing is absorbed between the two.", "The transition across r²SCAN+U's least direct gap is forbidden or nearly so: its Kane energy 2|p|²/m is under 0.01 eV. The first transition at that point whose mean Kane energy is 1 eV or more lies 0.76 eV higher.", "Some polarisation reaches 1 per μm at 4.60 eV, and at 4.72 eV all of them do, a spread of 0.12 eV. By axis, it is first reached at 4.62 eV across c and 4.71 eV along c.", "Up to 11 eV, the mean ε₂, smoothed by 0.1 eV, has peaks of 4.5 at 6.8 eV and 3.7 at 8.5 eV.", "The order of its spins splits polarisations that the given structure makes alike, so the spread of the onsets is unsure, and the birefringence may owe something to that order."]}, "run_times": {"this_property": ["HSE06 single point with band energies (12 atoms, 36 k-points, bands at 6 k-points, spin-polarised): 19 s on 16 vCPUs (AMD EPYC).", "r²SCAN+U single point with independent-particle optics (12 atoms, 288 k-points, 118 bands, k·p interpolation between the k-points, spin-polarised): 52 s on 16 vCPUs (AMD EPYC).", "r²SCAN+U single point with independent-particle optics (12 atoms, 288 k-points, 1 k-point for the optics, 51 empty bands, spin-polarised): 17 s on 16 vCPUs (AMD EPYC).", "Together these used 23 vCPU-minutes."]}}